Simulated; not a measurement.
{"pair": "Sc–Ga", "atomic_numbers": [21, 31], "series": ["Short-range repulsion between Sc and another atom", "Short-range repulsion between Ga and another atom"], "about": "The energy of two neutral atoms as they're pushed together, over that of the separate atoms in the same method. It sets how an ion scatters and slows in plasma etching, sputtering and implantation. Each value is that of the lowest electronic state found with the nuclei at rest. A real collision can be too fast to stay in that state, and can eject electrons, and in a solid the neighbours change the last few eV.", "method": "All-electron calculations in PySCF, spin-unrestricted, with scalar relativity (spin-free X2C), Gaussian nuclei, density fitting and no spin–orbit coupling. The basis is Dyall's uncontracted all-electron triple-zeta one, to which we added even-tempered diffuse functions, and d and f functions in its gaps. It has no counterpoise correction. Of the functionals, r²SCAN is the main one, and only ωB97M-V has a term for dispersion.", "search": "At each distance r²SCAN searched the spins and the numbers of filled σ, π, δ and φ orbitals, in the like double-zeta basis, with real orbitals and the symmetry C2v. It moved one electron at a time, tried the neighbouring distances' configurations and orbitals, and tried opposite spins on the two atoms. The other methods ranked up to twelve of its configurations within 2 eV of its lowest, in that basis. Its own lowest few and each of theirs were then run in the triple-zeta basis, where each method gives its lowest. They all start from r²SCAN's orbitals, so they can miss a state that it puts higher or lacks, as where Hartree–Fock would part the two spins further, or slide into another of the same symmetry. No solution's stability was tested, so one may be a saddle point, and too high. For each free atom, up to eight within 2 eV were run in every method. A d-block atom was also run from every high-spin filling of its s and d orbitals, and of their hybrids. Under about 100 eV, Hartree–Fock then made a like search of its own for the pair, and gives the lower of its two results. MP2 and CCSD(T) weren't run on that search's states.", "correlated_methods": "CCSD(T) is unrestricted MP2 in the triple-zeta basis, plus the difference between CCSD(T) and MP2 in the double-zeta one, without its highest empty orbitals. For the pair it's the lowest over the configurations that are lowest in r²SCAN, ωB97M-V or MP2. A run with an amplitude over 0.6 has broken down, and isn't counted, for the pair or for an atom. CCSD(T) also needs the same Hartree–Fock determinant in both bases. So under 100 eV it isn't given where a jump in the difference between their MP2 correlation energies suggests otherwise, as at about 0.2% of points. MP2 and CCSD(T) correlate the outer 32 of the 52 electrons, and are given only at distances where a gap still lies between those and the rest. In MP2 tests of four heavy pairs that freeze shallow shells, that raised the repulsion by up to 4% at 20 to 110 eV, and by up to 16% at a few eV.", "formulas": "ZBL, Kr–C and Molière aren't calculations of this pair. They're the general screened Coulomb formulas that simulators of sputtering and implantation use, with the last two on Firsov's screening length, as in SDTrimSP's manual (Mutzke et al., report IPP 2019-02).", "numerical_checks": "A sample of 89 pairs was searched again, about twice as widely. Atoms with open d shells are the hardest to search, and there is one such atom in 39 of those pairs, and two in 14. Of the sample's 1845 distances, the second search was over 0.05 eV lower at 5 (at worst by 0.08 eV, for Mg–La at 2.2 Å, or 4% of its energy of 2.11 eV), and the first at 4 (at worst by 0.12 eV, for Br–Zr at 2 Å, or 7.1% of its energy of -1.67 eV). At 24 test geometries of 12 pairs, a much finer grid, exact integrals on the same density, and dropping fewer nearly dependent functions each moved r²SCAN's repulsion by at most 0.004 eV, and at most 0.7%.", "lab_check": "This sort of pair hasn't been checked against measurements, which we have only for pairs of noble gases. Pairs of noble gases missed our check against 26 curves of 14 pairs, which were fitted to the scattering of fast beams between 1954 and 1974, and mostly come from one review (Leonas, Sov. Phys. Usp. 15, 266 (1973)). At the middles of those curves, from 0.4 to 78 eV, r²SCAN's closest approach is off by a mean 5.4% (the mark was 5%, the signed mean is +3.7% and the worst 13%), CCSD(T)'s by 5.4% and the ZBL formula's by 9.7%. In its changes between pairs, of a mean 0.61 Å, r²SCAN is off by 21% (the mark was a third), with the right sign in 219 of the 222 over 0.1 Å.", "free_atoms_in_r²SCAN": {"Sc": {"spin": 1, "highest_filled_level_eV": -3.69}, "Ga": {"spin": 1, "highest_filled_level_eV": -3.18}}, "energies_eV": [{"distance_Å": 0.2, "r²SCAN": 11858.1, "LDA": 11835.9, "PBE0": 11853.9, "ωB97M-V": 11859.7, "Hartree–Fock": 11870.0, "MP2": 11867.0, "CCSD(T)": 11867.1, "ZBL": 11685.7, "Kr–C": 11678.9, "Molière": 11334.8}, {"distance_Å": 0.25, "r²SCAN": 7214.0, "LDA": 7197.5, "PBE0": 7211.0, "ωB97M-V": 7215.8, "Hartree–Fock": 7220.2, "MP2": 7219.4, "CCSD(T)": 7219.2, "ZBL": 7213.2, "Kr–C": 7287.8, "Molière": 7221.1}, {"distance_Å": 0.3, "r²SCAN": 4659.7, "LDA": 4646.0, "PBE0": 4657.7, "ωB97M-V": 4661.4, "Hartree–Fock": 4665.2, "MP2": 4664.1, "CCSD(T)": 4663.7, "ZBL": 4712.2, "Kr–C": 4812.0, "Molière": 4912.4}, {"distance_Å": 0.35, "r²SCAN": 3181.9, "LDA": 3170.2, "PBE0": 3180.3, "ωB97M-V": 3183.6, "Hartree–Fock": 3187.6, "MP2": 3185.7, "CCSD(T)": 3185.5, "ZBL": 3210.5, "Kr–C": 3306.9, "Molière": 3498.5}, {"distance_Å": 0.4, "r²SCAN": 2274.6, "LDA": 2264.6, "PBE0": 2273.4, "ωB97M-V": 2276.3, "Hartree–Fock": 2280.2, "MP2": 2278.5, "CCSD(T)": 2278.3, "ZBL": 2260.5, "Kr–C": 2342.5, "Molière": 2574.4}, {"distance_Å": 0.45, "r²SCAN": 1643.0, "LDA": 1634.6, "PBE0": 1642.6, "ωB97M-V": 1645.0, "Hartree–Fock": 1649.5, "MP2": 1646.3, "CCSD(T)": 1646.3, "ZBL": 1634.3, "Kr–C": 1699.9, "Molière": 1940.1}, {"distance_Å": 0.5, "r²SCAN": 1164.9, "LDA": 1158.5, "PBE0": 1164.4, "ωB97M-V": 1166.5, "Hartree–Fock": 1168.4, "MP2": 1166.9, "CCSD(T)": 1166.9, "ZBL": 1207.6, "Kr–C": 1258.5, "Molière": 1488.2}, {"distance_Å": 0.6, "r²SCAN": 621.2, "LDA": 616.9, "PBE0": 621.4, "ωB97M-V": 623.1, "Hartree–Fock": 624.3, "MP2": 622.7, "CCSD(T)": 623.1, "ZBL": 694.1, "Kr–C": 724.0, "Molière": 909.3}, {"distance_Å": 0.7, "r²SCAN": 361.9, "LDA": 358.6, "PBE0": 362.3, "ωB97M-V": 363.7, "Hartree–Fock": 365.3, "MP2": 363.2, "CCSD(T)": 363.7, "ZBL": 420.3, "Kr–C": 438.2, "Molière": 574.8}, {"distance_Å": 0.8, "r²SCAN": 225.9, "LDA": 223.3, "PBE0": 226.6, "ωB97M-V": 227.7, "Hartree–Fock": 230.1, "MP2": 227.2, "CCSD(T)": 228.0, "ZBL": 264.5, "Kr–C": 275.7, "Molière": 371.9}, {"distance_Å": 0.9, "r²SCAN": 146.4, "LDA": 144.0, "PBE0": 147.1, "ωB97M-V": 148.2, "Hartree–Fock": 151.2, "MP2": 147.7, "CCSD(T)": 148.6, "ZBL": 171.5, "Kr–C": 178.6, "Molière": 244.7}, {"distance_Å": 1.0, "r²SCAN": 95.94, "LDA": 93.82, "PBE0": 96.76, "ωB97M-V": 97.67, "Hartree–Fock": 101.1, "MP2": 97.2, "CCSD(T)": 98.26, "ZBL": 113.9, "Kr–C": 118.5, "Molière": 163.1}, {"distance_Å": 1.1, "r²SCAN": 62.68, "LDA": 60.55, "PBE0": 63.59, "ωB97M-V": 64.1, "Hartree–Fock": 68.09, "MP2": 63.11, "CCSD(T)": 64.65, "ZBL": 77.2, "Kr–C": 79.97, "Molière": 109.8}, {"distance_Å": 1.2, "r²SCAN": 40.64, "LDA": 38.78, "PBE0": 41.51, "ωB97M-V": 41.93, "Hartree–Fock": 46.08, "MP2": 41.09, "CCSD(T)": 42.43, "ZBL": 53.28, "Kr–C": 54.74, "Molière": 74.54}, {"distance_Å": 1.3, "r²SCAN": 26.49, "LDA": 24.86, "PBE0": 27.3, "ωB97M-V": 27.66, "Hartree–Fock": 31.58, "MP2": 26.96, "CCSD(T)": 28.1, "ZBL": 37.36, "Kr–C": 37.89, "Molière": 50.96}, {"distance_Å": 1.4, "r²SCAN": 17.37, "LDA": 15.94, "PBE0": 18.13, "ωB97M-V": 18.45, "Hartree–Fock": 21.97, "MP2": 17.83, "CCSD(T)": 18.83, "ZBL": 26.59, "Kr–C": 26.45, "Molière": 35.05}, {"distance_Å": 1.5, "r²SCAN": 11.42, "LDA": 10.14, "PBE0": 12.13, "ωB97M-V": 12.43, "Hartree–Fock": 15.54, "MP2": 11.86, "CCSD(T)": 12.76, "ZBL": 19.18, "Kr–C": 18.6, "Molière": 24.23}, {"distance_Å": 1.6, "r²SCAN": 7.488, "LDA": 6.325, "PBE0": 8.154, "ωB97M-V": 8.454, "Hartree–Fock": 11.11, "MP2": 7.881, "CCSD(T)": 8.715, "ZBL": 14.01, "Kr–C": 13.16, "Molière": 16.82}, {"distance_Å": 1.8, "r²SCAN": 2.893, "LDA": 1.982, "PBE0": 3.442, "ωB97M-V": 3.888, "Hartree–Fock": 5.486, "MP2": 3.415, "CCSD(T)": 3.971, "ZBL": 7.728, "Kr–C": 6.68, "Molière": 8.204}, {"distance_Å": 2.0, "r²SCAN": 0.517, "LDA": -0.21, "PBE0": 0.923, "ωB97M-V": 1.521, "Hartree–Fock": 2.498, "MP2": 1.438, "CCSD(T)": 1.616, "ZBL": 4.432, "Kr–C": 3.44, "Molière": 4.051}, {"distance_Å": 2.2, "r²SCAN": -0.767, "LDA": -1.39, "PBE0": -0.367, "ωB97M-V": 0.204, "Hartree–Fock": 0.995, "MP2": 0.205, "CCSD(T)": 0.136, "ZBL": 2.624, "Kr–C": 1.791, "Molière": 2.02}, {"distance_Å": 2.4, "r²SCAN": -1.334, "LDA": -1.911, "PBE0": -0.98, "ωB97M-V": -0.467, "Hartree–Fock": 0.325, "MP2": -0.385, "CCSD(T)": -0.574, "ZBL": 1.594, "Kr–C": 0.941, "Molière": 1.016}], "closest_approach": {"about": "The turning point of a head-on collision with that energy in the centre-of-mass frame, by interpolating each method's energies.", "values": [{"energy_eV": 1, "distance_Å": {"r²SCAN": 1.948, "LDA": 1.874, "PBE0": 1.991, "ωB97M-V": 2.065, "Hartree–Fock": 2.199, "MP2": 2.058, "CCSD(T)": 2.069, "ZBL": 2.595, "Kr–C": 2.381, "Molière": 2.405}, "formulas'_errors_in_%_of_r²SCAN's_distance": {"ZBL": 33.2, "Kr–C": 22.2, "Molière": 23.5}, "of_the_methods_but_Hartree–Fock": {"spread_in_%_of_r²SCAN's_distance": 10.0, "against_ZBL": "all stop the atoms closer together"}}, {"energy_eV": 3, "distance_Å": {"r²SCAN": 1.793, "LDA": 1.739, "PBE0": 1.827, "ωB97M-V": 1.861, "Hartree–Fock": 1.956, "MP2": 1.832, "CCSD(T)": 1.869, "ZBL": 2.148, "Kr–C": 2.042, "Molière": 2.086}, "formulas'_errors_in_%_of_r²SCAN's_distance": {"ZBL": 19.8, "Kr–C": 13.8, "Molière": 16.3}, "of_the_methods_but_Hartree–Fock": {"spread_in_%_of_r²SCAN's_distance": 7.3, "against_ZBL": "all stop the atoms closer together"}}, {"energy_eV": 10, "distance_Å": {"r²SCAN": 1.532, "LDA": 1.503, "PBE0": 1.549, "ωB97M-V": 1.556, "Hartree–Fock": 1.631, "MP2": 1.542, "CCSD(T)": 1.564, "ZBL": 1.712, "Kr–C": 1.68, "Molière": 1.745}, "formulas'_errors_in_%_of_r²SCAN's_distance": {"ZBL": 11.7, "Kr–C": 9.7, "Molière": 13.9}, "of_the_methods_but_Hartree–Fock": {"spread_in_%_of_r²SCAN's_distance": 4.0, "against_ZBL": "all stop the atoms closer together"}}, {"energy_eV": 30, "distance_Å": {"r²SCAN": 1.271, "LDA": 1.258, "PBE0": 1.277, "ωB97M-V": 1.28, "Hartree–Fock": 1.314, "MP2": 1.274, "CCSD(T)": 1.284, "ZBL": 1.364, "Kr–C": 1.365, "Molière": 1.442}, "formulas'_errors_in_%_of_r²SCAN's_distance": {"ZBL": 7.3, "Kr–C": 7.4, "Molière": 13.5}, "of_the_methods_but_Hartree–Fock": {"spread_in_%_of_r²SCAN's_distance": 2.1, "against_ZBL": "all stop the atoms closer together"}}, {"energy_eV": 100, "distance_Å": {"r²SCAN": 0.99, "LDA": 0.985, "PBE0": 0.992, "ωB97M-V": 0.994, "Hartree–Fock": 1.003, "MP2": 0.993, "CCSD(T)": 0.996, "ZBL": 1.033, "Kr–C": 1.043, "Molière": 1.124}, "formulas'_errors_in_%_of_r²SCAN's_distance": {"ZBL": 4.3, "Kr–C": 5.3, "Molière": 13.5}, "of_the_methods_but_Hartree–Fock": {"spread_in_%_of_r²SCAN's_distance": 1.1, "against_ZBL": "all stop the atoms closer together"}}, {"energy_eV": 300, "distance_Å": {"r²SCAN": 0.738, "LDA": 0.736, "PBE0": 0.739, "ωB97M-V": 0.74, "Hartree–Fock": 0.741, "MP2": 0.739, "CCSD(T)": 0.74, "ZBL": 0.772, "Kr–C": 0.781, "Molière": 0.851}, "formulas'_errors_in_%_of_r²SCAN's_distance": {"ZBL": 4.5, "Kr–C": 5.8, "Molière": 15.2}, "of_the_methods_but_Hartree–Fock": {"spread_in_%_of_r²SCAN's_distance": 0.5, "against_ZBL": "all stop the atoms closer together"}}, {"energy_eV": 1000, "distance_Å": {"r²SCAN": 0.523, "LDA": 0.522, "PBE0": 0.523, "ωB97M-V": 0.523, "Hartree–Fock": 0.524, "MP2": 0.523, "CCSD(T)": 0.523, "ZBL": 0.533, "Kr–C": 0.54, "Molière": 0.58}, "formulas'_errors_in_%_of_r²SCAN's_distance": {"ZBL": 1.9, "Kr–C": 3.3, "Molière": 10.9}, "of_the_methods_but_Hartree–Fock": {"spread_in_%_of_r²SCAN's_distance": 0.2, "against_ZBL": "all stop the atoms closer together"}}, {"energy_eV": 3000, "distance_Å": {"r²SCAN": 0.3584, "LDA": 0.3578, "PBE0": 0.3583, "ωB97M-V": 0.3585, "Hartree–Fock": 0.3587, "MP2": 0.3586, "CCSD(T)": 0.3586, "ZBL": 0.3593, "Kr–C": 0.3637, "Molière": 0.3745}, "formulas'_errors_in_%_of_r²SCAN's_distance": {"ZBL": 0.3, "Kr–C": 1.5, "Molière": 4.5}, "of_the_methods_but_Hartree–Fock": {"spread_in_%_of_r²SCAN's_distance": 0.2, "against_ZBL": "all stop the atoms closer together"}}]}, "momentum_transfer_cross_section": {"about": "The classical scattering integral of 1 − cos θ over the impact area, at that energy in the centre-of-mass frame, by our own quadrature. A calculated curve counts only where it's positive, so the pair's attraction is left out. The nuclear stopping is the energy that the moving atom loses to one at rest, integrated over the impact area, and so is that area times half its loss in a head-on collision. It's for the elements' mean masses, and leaves out electronic stopping.", "values": [{"energy_eV": 100, "area_Å²": {"r²SCAN": 3.63, "LDA": 3.59, "PBE0": 3.65, "ωB97M-V": 3.66, "Hartree–Fock": 3.76, "MP2": 3.64, "CCSD(T)": 3.67, "ZBL": 3.98, "Kr–C": 4.05, "Molière": 4.64}, "formulas'_errors_in_%_of_r²SCAN's_area": {"ZBL": 9.6, "Kr–C": 11.5, "Molière": 27.8}, "nuclear_stopping": {"Sc on Ga": {"energy_in_the_laboratory_eV": 164, "eV_Å²": {"r²SCAN": 285.0, "ZBL": 312.0}}, "Ga on Sc": {"energy_in_the_laboratory_eV": 255, "eV_Å²": {"r²SCAN": 442.0, "ZBL": 484.0}}}}, {"energy_eV": 300, "area_Å²": {"r²SCAN": 2.12, "LDA": 2.11, "PBE0": 2.13, "ωB97M-V": 2.13, "Hartree–Fock": 2.15, "MP2": 2.13, "CCSD(T)": 2.13, "ZBL": 2.3, "Kr–C": 2.35, "Molière": 2.78}, "formulas'_errors_in_%_of_r²SCAN's_area": {"ZBL": 8.2, "Kr–C": 10.8, "Molière": 30.9}, "nuclear_stopping": {"Sc on Ga": {"energy_in_the_laboratory_eV": 493, "eV_Å²": {"r²SCAN": 499.0, "ZBL": 540.0}}, "Ga on Sc": {"energy_in_the_laboratory_eV": 765, "eV_Å²": {"r²SCAN": 774.0, "ZBL": 838.0}}}}, {"energy_eV": 1000, "area_Å²": {"r²SCAN": 1.07, "LDA": 1.07, "PBE0": 1.07, "ωB97M-V": 1.07, "Hartree–Fock": 1.07, "MP2": 1.07, "CCSD(T)": 1.07, "ZBL": 1.14, "Kr–C": 1.18, "Molière": 1.38}, "formulas'_errors_in_%_of_r²SCAN's_area": {"ZBL": 6.7, "Kr–C": 9.7, "Molière": 29.0}, "nuclear_stopping": {"Sc on Ga": {"energy_in_the_laboratory_eV": 1645, "eV_Å²": {"r²SCAN": 841.0, "ZBL": 897.0}}, "Ga on Sc": {"energy_in_the_laboratory_eV": 2551, "eV_Å²": {"r²SCAN": 1300.0, "ZBL": 1390.0}}}}, {"energy_eV": 3000, "area_Å²": {"r²SCAN": 0.544, "LDA": 0.543, "PBE0": 0.544, "ωB97M-V": 0.545, "Hartree–Fock": 0.545, "MP2": 0.545, "CCSD(T)": 0.545, "ZBL": 0.548, "Kr–C": 0.563, "Molière": 0.625}, "formulas'_errors_in_%_of_r²SCAN's_area": {"ZBL": 0.6, "Kr–C": 3.4, "Molière": 14.8}, "nuclear_stopping": {"Sc on Ga": {"energy_in_the_laboratory_eV": 4934, "eV_Å²": {"r²SCAN": 1280.0, "ZBL": 1290.0}}, "Ga on Sc": {"energy_in_the_laboratory_eV": 7653, "eV_Å²": {"r²SCAN": 1990.0, "ZBL": 2000.0}}}}]}, "electronic_states": {"about": "In r²SCAN. The screening is the energy as a share of the bare nuclei's repulsion. The spin is the excess of electrons with one spin over those with the other, or 2S. Where S² is well over S(S + 1), the determinant mixes several spin states, and its spin needn't be the true ground state's. Other methods' spins are given where their lowest configuration's differs. A dipole is positive if the second atom's end is. The next configuration's energy is over the lowest's, and is given only where one that was run lies within 1 eV. It has to differ in its numbers of σ, π, δ or φ electrons, or of doubly filled orbitals.", "values": [{"distance_Å": 0.2, "screening": 0.253, "electrons": "21 σ, 24 π, 7 δ", "spin": 2, "S²": 2.0, "highest_filled_level_eV": -4.02, "dipole_D": 0.89, "next_configuration_eV": 0.97, "starts_tried": 18}, {"distance_Å": 0.25, "screening": 0.192, "electrons": "22 σ, 24 π, 6 δ", "spin": 4, "S²": 6.01, "highest_filled_level_eV": -5.01, "dipole_D": -0.65, "spin_in_other_methods": {"LDA": 2, "ωB97M-V": 2}, "next_configuration_eV": 0.28, "starts_tried": 21}, {"distance_Å": 0.3, "screening": 0.149, "electrons": "22 σ, 24 π, 6 δ", "spin": 2, "S²": 2.34, "highest_filled_level_eV": -5.35, "dipole_D": -1.47, "spin_in_other_methods": {"Hartree–Fock": 4}, "next_configuration_eV": 0.24, "starts_tried": 19}, {"distance_Å": 0.35, "screening": 0.119, "electrons": "22 σ, 24 π, 6 δ", "spin": 2, "S²": 2.01, "highest_filled_level_eV": -4.72, "dipole_D": -2.82, "next_configuration_eV": 0.88, "starts_tried": 17}, {"distance_Å": 0.4, "screening": 0.0971, "electrons": "22 σ, 24 π, 6 δ", "spin": 2, "S²": 2.01, "highest_filled_level_eV": -5.05, "dipole_D": -4.1, "next_configuration_eV": 0.93, "starts_tried": 22}, {"distance_Å": 0.45, "screening": 0.0789, "electrons": "24 σ, 23 π, 5 δ", "spin": 2, "S²": 2.2, "highest_filled_level_eV": -5.0, "dipole_D": -1.12, "spin_in_other_methods": {"Hartree–Fock": 0, "MP2": 0, "CCSD(T)": 0}, "next_configuration_eV": 0.25, "starts_tried": 22}, {"distance_Å": 0.5, "screening": 0.0621, "electrons": "24 σ, 23 π, 5 δ", "spin": 2, "S²": 2.01, "highest_filled_level_eV": -3.75, "dipole_D": -3.65, "next_configuration_eV": 0.28, "starts_tried": 22}, {"distance_Å": 0.6, "screening": 0.0398, "electrons": "24 σ, 22 π, 6 δ", "spin": 4, "S²": 6.02, "highest_filled_level_eV": -3.37, "dipole_D": -2.95, "starts_tried": 17}, {"distance_Å": 0.7, "screening": 0.027, "electrons": "24 σ, 22 π, 6 δ", "spin": 4, "S²": 6.02, "highest_filled_level_eV": -3.82, "dipole_D": -3.62, "starts_tried": 17}, {"distance_Å": 0.8, "screening": 0.0193, "electrons": "24 σ, 22 π, 6 δ", "spin": 4, "S²": 6.02, "highest_filled_level_eV": -3.72, "dipole_D": -4.19, "starts_tried": 17}, {"distance_Å": 0.9, "screening": 0.0141, "electrons": "24 σ, 22 π, 6 δ", "spin": 4, "S²": 6.02, "highest_filled_level_eV": -3.3, "dipole_D": -4.61, "next_configuration_eV": 0.89, "starts_tried": 17}, {"distance_Å": 1.0, "screening": 0.0102, "electrons": "24 σ, 22 π, 6 δ", "spin": 4, "S²": 6.02, "highest_filled_level_eV": -2.82, "dipole_D": -4.79, "next_configuration_eV": 0.11, "starts_tried": 22}, {"distance_Å": 1.1, "screening": 0.00736, "electrons": "24 σ, 24 π, 4 δ", "spin": 0, "S²": 0.0, "highest_filled_level_eV": -3.67, "dipole_D": -6.77, "spin_in_other_methods": {"Hartree–Fock": 4}, "next_configuration_eV": 0.03, "starts_tried": 19}, {"distance_Å": 1.2, "screening": 0.0052, "electrons": "24 σ, 24 π, 4 δ", "spin": 0, "S²": 0.0, "highest_filled_level_eV": -3.59, "dipole_D": -6.72, "spin_in_other_methods": {"Hartree–Fock": 4}, "next_configuration_eV": 0.5, "starts_tried": 16}, {"distance_Å": 1.3, "screening": 0.00367, "electrons": "24 σ, 24 π, 4 δ", "spin": 0, "S²": 0.0, "highest_filled_level_eV": -3.49, "dipole_D": -6.71, "next_configuration_eV": 0.67, "starts_tried": 15}, {"distance_Å": 1.4, "screening": 0.00259, "electrons": "24 σ, 24 π, 4 δ", "spin": 0, "S²": 0.0, "highest_filled_level_eV": -3.37, "dipole_D": -6.73, "next_configuration_eV": 0.63, "starts_tried": 15}, {"distance_Å": 1.5, "screening": 0.00183, "electrons": "24 σ, 24 π, 4 δ", "spin": 0, "S²": 0.0, "highest_filled_level_eV": -3.23, "dipole_D": -6.78, "spin_in_other_methods": {"Hartree–Fock": 2}, "next_configuration_eV": 0.48, "starts_tried": 15}, {"distance_Å": 1.6, "screening": 0.00128, "electrons": "24 σ, 24 π, 4 δ", "spin": 0, "S²": 0.0, "highest_filled_level_eV": -3.09, "dipole_D": -6.85, "spin_in_other_methods": {"Hartree–Fock": 2}, "next_configuration_eV": 0.27, "starts_tried": 19}, {"distance_Å": 1.8, "screening": 0.000555, "electrons": "25 σ, 23 π, 4 δ", "spin": 2, "S²": 2.02, "highest_filled_level_eV": -3.79, "dipole_D": -1.48, "spin_in_other_methods": {"Hartree–Fock": 4, "MP2": 0}, "next_configuration_eV": 0.22, "starts_tried": 20}, {"distance_Å": 2.0, "screening": 0.00011, "electrons": "26 σ, 22 π, 4 δ", "spin": 4, "S²": 6.0, "highest_filled_level_eV": -3.55, "dipole_D": -2.66, "next_configuration_eV": 0.01, "starts_tried": 18}, {"distance_Å": 2.2, "screening": -0.00018, "electrons": "26 σ, 22 π, 4 δ", "spin": 4, "S²": 6.0, "highest_filled_level_eV": -3.51, "dipole_D": -3.28, "spin_in_other_methods": {"ωB97M-V": 2, "CCSD(T)": 2}, "next_configuration_eV": 0.08, "starts_tried": 22}, {"distance_Å": 2.4, "screening": -0.000342, "electrons": "26 σ, 22 π, 4 δ", "spin": 2, "S²": 2.55, "highest_filled_level_eV": -3.94, "dipole_D": -1.42, "spin_in_other_methods": {"Hartree–Fock": 4}, "next_configuration_eV": 0.09, "starts_tried": 21}]}, "convergence_with_the_basis": [{"distance_Å": 0.35, "r²SCAN_eV": {"double_zeta": 3227.9, "triple_zeta": 3181.9, "quadruple_zeta": 3179.2}, "triple_over_quadruple_in_%": 0.1}, {"distance_Å": 0.7, "r²SCAN_eV": {"double_zeta": 368.7, "triple_zeta": 361.9, "quadruple_zeta": 361.5}, "triple_over_quadruple_in_%": 0.1}, {"distance_Å": 1.3, "r²SCAN_eV": {"double_zeta": 26.96, "triple_zeta": 26.49, "quadruple_zeta": 26.37}, "triple_over_quadruple_in_%": 0.5}, {"distance_Å": 1.8, "r²SCAN_eV": {"double_zeta": 2.914, "triple_zeta": 2.893, "quadruple_zeta": 2.878}, "triple_over_quadruple_in_%": 0.5}], "against_VASP": {"about": "How close VASP's PAW files can come. These are other runs than those above: r²SCAN without spin and with Fermi smearing of 0.3 eV, for the pair and its atoms, so that both codes treat spin and occupations alike. The values are free energies. VASP had its PBE-made files, a cubic box of 11 Å and the stated cutoff. Its error is against PySCF with all electrons, and includes those of its frozen cores, its overlapping spheres, its cutoff and its box, and that of PySCF's basis. The box's reached 3.5% in tests with Cs, at 3 eV. VASP's error is given as a percentage only where the all-electron repulsion is over 3 eV. A null is a run that didn't converge or finish, as VASP's may not where its spheres overlap far.", "values": [{"distance_Å": 0.9, "all_electrons_eV": 147.3, "VASP_eV": {"Sc and Ga at 400 eV": 38.33, "Sc_sv and Ga_d at 400 eV": 199.3, "Sc_sv_GW and Ga_sv_GW at 900 eV": 185.8}, "error_in_%": {"Sc and Ga at 400 eV": -74.0, "Sc_sv and Ga_d at 400 eV": 35.3, "Sc_sv_GW and Ga_sv_GW at 900 eV": 26.1}}, {"distance_Å": 1.0, "all_electrons_eV": 96.23, "VASP_eV": {"Sc and Ga at 400 eV": 28.5, "Sc_sv and Ga_d at 400 eV": 122.0, "Sc_sv_GW and Ga_sv_GW at 900 eV": 109.6}, "error_in_%": {"Sc and Ga at 400 eV": -70.4, "Sc_sv and Ga_d at 400 eV": 26.7, "Sc_sv_GW and Ga_sv_GW at 900 eV": 13.9}}, {"distance_Å": 1.1, "all_electrons_eV": 62.64, "VASP_eV": {"Sc and Ga at 400 eV": 21.38, "Sc_sv and Ga_d at 400 eV": 74.15, "Sc_sv_GW and Ga_sv_GW at 900 eV": 66.59}, "error_in_%": {"Sc and Ga at 400 eV": -65.9, "Sc_sv and Ga_d at 400 eV": 18.4, "Sc_sv_GW and Ga_sv_GW at 900 eV": 6.3}}, {"distance_Å": 1.2, "all_electrons_eV": 40.76, "VASP_eV": {"Sc and Ga at 400 eV": 16.35, "Sc_sv and Ga_d at 400 eV": 45.47, "Sc_sv_GW and Ga_sv_GW at 900 eV": 41.79}, "error_in_%": {"Sc and Ga at 400 eV": -59.9, "Sc_sv and Ga_d at 400 eV": 11.6, "Sc_sv_GW and Ga_sv_GW at 900 eV": 2.5}}, {"distance_Å": 1.3, "all_electrons_eV": 26.64, "VASP_eV": {"Sc and Ga at 400 eV": 12.69, "Sc_sv and Ga_d at 400 eV": 28.43, "Sc_sv_GW and Ga_sv_GW at 900 eV": 26.85}, "error_in_%": {"Sc and Ga at 400 eV": -52.4, "Sc_sv and Ga_d at 400 eV": 6.7, "Sc_sv_GW and Ga_sv_GW at 900 eV": 0.8}}, {"distance_Å": 1.4, "all_electrons_eV": 17.49, "VASP_eV": {"Sc and Ga at 400 eV": 9.843, "Sc_sv and Ga_d at 400 eV": 18.15, "Sc_sv_GW and Ga_sv_GW at 900 eV": 17.52}, "error_in_%": {"Sc and Ga at 400 eV": -43.7, "Sc_sv and Ga_d at 400 eV": 3.8, "Sc_sv_GW and Ga_sv_GW at 900 eV": 0.2}}, {"distance_Å": 1.5, "all_electrons_eV": 11.49, "VASP_eV": {"Sc and Ga at 400 eV": 7.473, "Sc_sv and Ga_d at 400 eV": 11.8, "Sc_sv_GW and Ga_sv_GW at 900 eV": 11.5}, "error_in_%": {"Sc and Ga at 400 eV": -34.9, "Sc_sv and Ga_d at 400 eV": 2.7, "Sc_sv_GW and Ga_sv_GW at 900 eV": 0.1}}, {"distance_Å": 1.6, "all_electrons_eV": 7.472, "VASP_eV": {"Sc and Ga at 400 eV": 5.442, "Sc_sv and Ga_d at 400 eV": 7.721, "Sc_sv_GW and Ga_sv_GW at 900 eV": 7.488}, "error_in_%": {"Sc and Ga at 400 eV": -27.2, "Sc_sv and Ga_d at 400 eV": 3.3, "Sc_sv_GW and Ga_sv_GW at 900 eV": 0.2}}, {"distance_Å": 1.8, "all_electrons_eV": 2.841, "VASP_eV": {"Sc and Ga at 400 eV": 2.312, "Sc_sv and Ga_d at 400 eV": 3.033, "Sc_sv_GW and Ga_sv_GW at 900 eV": 2.856}}, {"distance_Å": 2.0, "all_electrons_eV": 0.595, "VASP_eV": {"Sc and Ga at 400 eV": 0.403, "Sc_sv and Ga_d at 400 eV": 0.695, "Sc_sv_GW and Ga_sv_GW at 900 eV": 0.614}}, {"distance_Å": 2.2, "all_electrons_eV": -0.507, "VASP_eV": {"Sc and Ga at 400 eV": -0.598, "Sc_sv and Ga_d at 400 eV": -0.449, "Sc_sv_GW and Ga_sv_GW at 900 eV": -0.486}}]}, "run_times": ["a free atom's levels in PySCF, in r²SCAN and then Hartree–Fock, to choose its frozen core, 2 runs (1 atoms): 3 to 15 s each on 16 vCPUs (AMD EPYC).", "all-electron runs of a free atom in PySCF: a search of its configurations in r²SCAN, and then LDA, PBE0, ωB97M-V, Hartree–Fock, MP2 and CCSD(T), 2 runs (1 atoms): 21 to 42 s each on 16 vCPUs (AMD EPYC).", "all-electron runs of the pair at each distance in PySCF: a search of its configurations in r²SCAN, and then LDA, PBE0, ωB97M-V, Hartree–Fock, MP2 and CCSD(T) (2 atoms): 4,142 s on 32 vCPUs (AMD EPYC).", "a search of the pair's configurations, in all-electron Hartree–Fock in PySCF (2 atoms): 2,417 s on 16 vCPUs (AMD EPYC).", "all-electron runs of a free atom in PySCF, from each high-spin filling of its s and d orbitals: r²SCAN, LDA, PBE0, ωB97M-V, Hartree–Fock, MP2 and CCSD(T) (1 atoms): 57 s on 16 vCPUs (AMD EPYC).", "all-electron r²SCAN single points without spin in PySCF, of the pair and its atoms (2 atoms): 135 s on 16 vCPUs (AMD EPYC)."]}